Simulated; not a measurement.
{"formula": "InGaP2", "space_group": "R3m", "property": "electronic permittivity and Born charges", "method": {"name": "HSE06 perturbation theory, with the ions held, on the structure from r²SCAN", "program": "dft", "known_error": "In our tests of HSE06 on 19 crystals without moments, the electronic permittivity was typically 2% from the measured one, and at worst 35% too low."}, "notes": ["The indices and the reflectance, at normal incidence, hold well below the gap and above the vibrations, and the polarisability is by Clausius and Mossotti's relation. A single permittivity is a mean over directions, and the single index and the reflectance follow from the mean electronic permittivity. The principal indices are listed lowest first, and the birefringence is their spread.", "Tensors have x along a and y in the plane of a and b, and a Born tensor is that of the atom at its site's listed position, with a row for each direction of the field. An element's sites are numbered in the structure's order.", "The structure's stability wasn't tested in HSE06."], "caution": "Some of these results are doubtful; see the notes after them.", "structure": {"cell": {"a": 4.014, "c": 19.761}, "sites": [["In", "3a", 0, 0, 0], ["Ga", "3a", 0, 0, 0.4997], ["P", "3a", 0, 0, 0.1293], ["P", "3a", 0, 0, 0.6187]], "relaxed_in": "r²SCAN", "starting_structure": "a calculated one from the Materials Project"}, "values": {"electronic_permittivity": 9.14, "refractive_index": 3.02, "principal_refractive_indices": [3.019, 3.019, 3.032], "birefringence": 0.013, "reflectance_below_the_gap": 0.253, "electronic_polarisability_Å3_per_formula_unit": 16.0, "electronic_permittivity_tensor": [[9.11, 0, 0], [0, 9.11, 0], [0, 0, 9.19]], "born_charges_e": [{"site": "In", "mean": 2.46, "tensor": [[2.44, 0, 0], [0, 2.44, 0], [0, 0, 2.5]]}, {"site": "Ga", "mean": 2.38, "tensor": [[2.41, 0, 0], [0, 2.41, 0], [0, 0, 2.31]]}, {"site": "P1", "mean": -2.36, "tensor": [[-2.49, 0, 0], [0, -2.49, 0], [0, 0, -2.11]]}, {"site": "P2", "mean": -2.47, "tensor": [[-2.36, 0, 0], [0, -2.36, 0], [0, 0, -2.7]]}]}, "ground_state": {"method": "r²SCAN", "program": "dft", "energy_above_hull_meV_per_atom": 42, "magnetic_order": "none"}, "notes_on_the_results": {"notes": ["Where the gap without exact exchange is narrow or closed, as it is here, HSE06's electronic permittivity can be far off.", "The remaining notes are on the crystal's structure and ground state.", "Another structure of this formula, one from Alexandria in space group I-42d, lies 30 meV per atom below the crystal.", "At its size, the gap in r²SCAN is typically 20 to 40% too narrow, by our tests, and can be under half the real one."]}, "run_times": {"this_property": ["HSE06 single point (4 atoms, 108 k-points): 10 s on 16 vCPUs (AMD EPYC).", "HSE06 DFPT permittivity and Born charges with their ground state (4 atoms, 108 k-points, 864-point k-mesh for the field's response in a reduced basis, 2,048-point k-mesh for the sum of the electric susceptibility, 3×3×3 k-mesh for the exact exchange in that response): 6.3 min on 32 vCPUs (AMD EPYC).", "Together these used 3.4 vCPU-hours."]}}